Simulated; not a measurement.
{"formula": "BaPd4Ge", "space_group": "C2/m", "property": "relaxed structure and formation energy", "method": {"name": "r²SCAN", "program": "dft", "known_error": "On alloys and other crystals with few anions or none in our tests, it missed measured formation enthalpies by 0.05 eV per atom and volumes by 1.5% on average. Its competing phases and elements may have used any of our builds. Put on one zero, their energies agreed within 0.13 meV per atom in nine of ten, but about one magnetic run in fifty ended in another state."}, "notes": ["A learned potential took the relaxation's first steps, and DFT finished it. No distortion of lower symmetry was looked for, except any that an order of spins or orbitals brings, so the crystal may be unstable against one.", "The hull is built from a list of measured and predicted phases of these elements, in the same method. Most of those were relaxed by a learned potential and then loosely by DFT, which in a few left the potential's cell as it was.", "In our tests the cohesive energies of 22 transition metals missed by 0.4 eV per atom on average, and a compound carries its elements' errors in proportion.", "The states at the Fermi level are averaged over about 0.1 eV.", "A label such as Pd1 counts that element's sites, in the structure's order.", "The formation energy is relative to bcc Ba, fcc Pd (ferromagnetic in r²SCAN, unlike the real metal; the moments lower that metal by about 10 meV per Pd atom) and diamond Ge.", "Our list of phases has no other structure of this formula, so none was compared."], "values": {"formation_energy_eV_per_atom": -0.514, "energy_above_hull_meV_per_atom": 78, "cohesive_energy_eV_per_atom": 4.23, "band_gap_eV": 0.0, "states_at_fermi_level_per_eV_per_atom": 0.48, "unenhanced_sommerfeld_coefficient_mJ_per_K2_per_mol_of_atoms": 1.12, "density_g_per_cm3": 8.84, "volume_Å3_per_atom": 19.91, "magnetic_order": "none", "dimensions_of_bonding": 3, "is_polar": false, "nearest_neighbours_Å": {"Pd–Ge": 2.46, "Ba–Pd": 3.08}, "neighbours": {"Ba": "13 Pd at 3.08 to 3.71 Å and 3 Ge (1 at 3.39 and 2 at 3.68 Å) [1 more Ge at 4.36 Å]", "Pd1": "2 Ge at 2.57 Å, 5 Pd (2 at 2.81, 1 at 2.93 and 2 at 2.96 Å) and 4 Ba (2 at 3.37 and 2 at 3.60 Å)", "Pd2": "1 Ge at 2.46 Å, 6 Pd (2 at 2.73, 2 at 2.84 and 2 at 2.96 Å) and 2 Ba at 3.08 and 3.59 Å", "Pd3": "2 Ge at 2.48 and 2.68 Å, 6 Pd at 2.72 to 2.86 Å and 3 Ba (1 at 3.13, 1 at 3.35 and 1 at 3.61 Å)", "Ge": "7 Pd at 2.46 to 2.68 Å, 1 Ge at 3.28 Å and 3 Ba (1 at 3.39 and 2 at 3.68 Å) [1 more Ba at 4.36 Å]"}, "lowest_mixture_of_other_formulas": [{"formula": "BaPd3Ge", "space_group": "I4_1md", "share_of_atoms": 0.5, "formation_energy_eV_per_atom": -0.681, "structure_is_by_analogy": true}, {"formula": "BaPd9Ge2", "space_group": "I4_1/amd", "share_of_atoms": 0.4, "formation_energy_eV_per_atom": -0.465, "structure_is_by_analogy": true}, {"formula": "BaPd2", "space_group": "Fd-3m", "share_of_atoms": 0.1, "formation_energy_eV_per_atom": -0.648, "structure_is_from": "the Materials Project"}], "energy_above_that_mixture_meV_per_atom": 78}, "structure": {"cell": {"a": 10.405, "b": 7.148, "c": 6.785, "beta": 108.78}, "sites": [["Ba", "4i", 0.1682, 0, 0.7833], ["Pd", "4g", 0, 0.2953, 0], ["Pd", "4i", 0.1818, 0, 0.2439], ["Pd", "8j", 0.1182, 0.3052, 0.4359], ["Ge", "4i", 0.4196, 0, 0.249]], "relaxed_in": "r²SCAN", "before_relaxation": {"source": "a calculated one from the Alexandria database", "space_group": "C2/m", "cell": {"a": 10.469, "b": 7.241, "c": 6.865, "beta": 108.93}, "sites": [["Ba", "4i", 0.1678, 0, 0.7827], ["Pd", "4g", 0, 0.2953, 0], ["Pd", "4i", 0.1804, 0, 0.2458], ["Pd", "8j", 0.1177, 0.3062, 0.4348], ["Ge", "4i", 0.4182, 0, 0.2474]]}}, "notes_on_the_results": {"notes": ["No lower state came from starting with parallel spins."]}, "run_times": {"relaxation_and_ground_state": ["The learned potential PET-MAD, first guess at the structure, which DFT may not use (12 atoms): 13 s on 4 vCPUs (AMD EPYC).", "r²SCAN single point, 2 runs (12 atoms): 30 s (48 k-points, spin-polarised) and 35 s (144 k-points, light settings) on 4 vCPUs (Intel Xeon).", "r²SCAN single point, 3 runs (12 atoms): from 7 s (144 k-points, spin-polarised, light settings) to 23 s (384 k-points) on 16 vCPUs, summing to 48 s.", "r²SCAN relaxation (12 atoms, 180 k-points, 5 steps): 23 s on 16 vCPUs (Intel Xeon).", "r²SCAN single point with band energies (12 atoms, 192 k-points, bands at 298 k-points): 32 s on 16 vCPUs (Intel Xeon).", "Together these used 33 vCPU-minutes."]}}